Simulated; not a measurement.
{"material": "amorphous SiO₂/largely crystalline HfO₂ with an oxide layer of 50% Sn and 50% Te", "family": "dipole layers between amorphous silica and largely crystalline hafnia", "design": {"dopant": "Sn", "codopant": "Te", "share": 50}, "added_cations_1e14_per_cm2": {"Sn": 3.63, "Te": 3.63}, "method": "Learned potentials made this structure. NEP89 quenched the two films, and PET-MAD relaxed them, and then, with every mass set to 25 u, melted the middle of the stack at 5000 K, held it at 3200 K for 4.5 ps, cooled it to 1400 K in 9 ps and then to 100 K, and relaxed it. r²SCAN at 500 eV (PAW, Γ point, dipole correction) then relaxed it for up to 12 steps, towards 0.12 eV/Å. Atoms tagged 0 stayed where the potentials put them, and those tagged 2 moved as one body. The undoped stacks' and crystalline oxides' values were calculated beforehand in the DFT code, with the same PAW files. A threshold shift is the vacuum step of a blank, which is the same stack with a layer of HfO₂, less this stack's.", "check_against_measurements": "This method missed its check: for six elements, differences between mean shifts were 0.32 V off, where 0.25 was allowed and predicting no change gives 0.44. That supports a large change's direction, and not its size. The other quantities are unchecked. No measured shift was compared for Sn. No measured shift was compared for Te.", "limits": "There is no silicon channel, gate metal or fixed charge, and the layer was put at the interface by hand. The potentials have no explicit long-range electrostatics. PET-MAD's energies favour large dipoles more than r²SCAN's do, so it probably exaggerates differences between layers. The slab's free faces can set its gap. The melt's height is fixed by an assumed volume for each oxide, which the added thickness mostly repeats.", "note": "This is one small glass. Its step scatters from glass to glass by 0.6 to 1.2 V, depending on the layer, so only the mean of many is a prediction. A state's shares are as the DFT code divides it among the atoms, and another division would give other shares.", "zero_of_the_shifts": "The blank only adds HfO₂ to HfO₂, which should shift nothing, yet its vacuum step lies 0.26 ± 0.05 V from that of the stack with no layer, for an unknown cause. So the zero of these shifts is unsure by about that much, and those from the blank were mostly more negative than the measured ones.", "threshold_shift_of_all_cells_V": {"mean": -0.39, "standard_error": 0.078, "cells": 126, "mean_from_the_stack_with_no_layer": -0.134}, "r2SCAN": {"vacuum_step_hafnia_less_silica_eV": -1.833, "slab_gap_eV": 3.169, "highest_filled_state_shares": {"Si": 0.02, "O": 0.93, "Hf": 0.0, "Sn": 0.01, "Te": 0.04}, "lowest_empty_state_shares": {"Si": 0.0, "O": 0.49, "Hf": 0.03, "Sn": 0.26, "Te": 0.22}, "threshold_shift_V": -0.079, "largest_force_left_eV_per_angstrom": 0.059, "dopants": {"Sn": {"effective_coordination_number": 5.02, "oxygen_bond_angstrom": 2.019, "share_of_its_oxygens_on_Si": 0.33, "share_of_its_oxygens_on_Hf": 0.39}, "Te": {"effective_coordination_number": 3.16, "oxygen_bond_angstrom": 1.921, "share_of_its_oxygens_on_Si": 0.14, "share_of_its_oxygens_on_Hf": 0.57}}, "Si_O_Si_bridges": 44, "oxygens_on_one_Si": 8, "O_O_bonds": 0}, "structure_from_the_learned_potentials": {"cell_angstrom": [10.5, 10.5, 30.0], "elements": "Si Si O O O O Si Si O Si Si Si O O Si O O O O O Si Si Si O Si Si O O Si Si O Si O O O O O Si Si O O O O O O O O O O O Si O Si O O O Si O O O Si O O O O O O O O Si Si O O O O O O O O Hf Hf O Hf Hf O O Hf O O Hf Hf O O O Hf O O O O O O O Hf O O Hf Hf Hf Hf O O Hf Hf O O O Hf Hf O O O O O O Hf O O Hf Hf O O O O Hf O O Hf O O O Hf O Hf O O O O O O O O Sn Sn Sn Te O O O Te O Te Sn O O O O O Te", "tags": "010100010111011111010101011000001110111100011011101101011010000110011010122222112222222112211212121211111112222112212221112122121212211111221111111111111111111111111111", "positions_angstrom": [[0.085, 1.847, 6.44], [1.037, 8.12, 9.467], [5.733, 1.923, 9.103], [1.302, 2.53, 11.251], [9.48, 2.924, 5.809], [9.494, 8.159, 6.38], [8.336, 3.964, 6.436], [1.276, 8.925, 12.511], [6.788, 7.422, 6.15], [2.931, 2.353, 11.231], [6.927, 2.004, 10.154], [3.798, 10.344, 12.42], [6.843, 3.628, 5.861], [3.04, 2.977, 12.77], [4.473, 7.393, 11.454], [8.495, 2.02, 17.067], [1.439, 7.479, 13.271], [8.753, 3.735, 15.061], [8.656, 5.58, 6.332], [8.497, 8.477, 10.866], [0.212, 9.227, 6.731], [1.36, 3.251, 12.755], [4.4, 2.756, 8.708], [7.004, 2.186, 13.774], [8.275, 7.118, 6.812], [8.771, 7.207, 9.91], [1.386, 8.845, 10.895], [4.267, 8.167, 5.369], [3.259, 9.254, 6.119], [3.869, 7.798, 8.487], [1.657, 8.867, 6.008], [5.261, 3.991, 6.122], [4.868, 0.59, 13.394], [8.212, 5.871, 10.604], [0.941, 0.912, 16.145], [4.216, 2.88, 5.497], [7.981, 6.778, 13.182], [6.456, 0.856, 13.0], [6.509, 6.385, 13.648], [3.628, 3.21, 10.049], [1.594, 2.156, 5.891], [10.28, 0.24, 6.244], [2.362, 7.375, 8.915], [4.729, 7.651, 9.87], [3.128, 5.698, 14.357], [8.092, 7.309, 8.432], [8.354, 1.552, 9.514], [3.493, 0.832, 11.161], [7.033, 3.562, 10.589], [3.715, 9.208, 7.69], [8.41, 4.337, 10.973], [2.369, 9.983, 13.122], [5.203, 6.975, 6.048], [6.53, 4.78, 13.981], [8.313, 3.641, 8.017], [5.6, 6.654, 12.321], [7.726, 3.674, 13.834], [0.012, 2.103, 8.042], [10.383, 7.022, 9.703], [4.516, 6.73, 7.488], [3.172, 1.799, 6.168], [5.078, 5.465, 5.422], [3.427, 1.845, 7.779], [8.626, 3.993, 12.525], [9.675, 3.728, 10.142], [3.462, 0.288, 5.612], [4.916, 3.97, 7.735], [3.156, 6.467, 11.717], [6.528, 1.098, 11.409], [9.313, 2.744, 8.91], [2.266, 6.076, 13.03], [0.502, 9.185, 8.35], [7.898, 0.446, 18.9], [4.322, 4.288, 22.818], [1.846, 2.532, 24.576], [4.655, 6.037, 24.63], [9.905, 2.53, 24.631], [1.846, 6.035, 24.577], [5.596, 9.316, 20.401], [9.453, 6.201, 19.311], [3.212, 9.534, 23.103], [7.095, 9.536, 24.575], [5.8, 7.783, 24.205], [0.548, 4.28, 24.206], [4.322, 0.785, 22.819], [1.794, 7.785, 22.617], [0.547, 7.781, 24.204], [10.484, 0.724, 19.034], [4.271, 2.569, 17.159], [0.551, 0.781, 24.206], [8.463, 9.533, 23.103], [0.353, 6.067, 20.868], [8.173, 2.342, 20.779], [9.575, 0.782, 22.818], [4.303, 2.608, 19.317], [7.045, 7.781, 22.618], [3.77, 5.632, 16.971], [1.846, 9.533, 24.576], [0.438, 9.566, 20.87], [7.096, 6.036, 24.577], [5.269, 0.804, 19.012], [2.923, 9.681, 20.794], [6.883, 4.293, 20.427], [0.045, 3.323, 17.248], [8.484, 4.316, 19.145], [1.61, 7.798, 20.506], [1.58, 4.402, 20.53], [3.211, 6.037, 23.103], [5.797, 0.784, 24.205], [4.654, 9.534, 24.63], [7.092, 2.533, 24.575], [4.041, 9.625, 19.006], [9.505, 9.466, 19.413], [9.905, 6.031, 24.628], [1.795, 4.284, 22.62], [8.932, 8.32, 14.895], [8.462, 2.531, 23.104], [8.462, 6.032, 23.103], [4.652, 2.537, 24.631], [8.15, 9.569, 21.021], [2.909, 2.486, 20.99], [5.532, 4.226, 18.911], [9.572, 4.28, 22.819], [0.387, 2.791, 20.289], [3.212, 2.536, 23.103], [7.044, 0.783, 22.619], [0.837, 5.306, 18.673], [5.797, 4.285, 24.206], [9.266, 2.384, 19.007], [7.042, 4.285, 22.62], [8.127, 6.025, 21.0], [1.795, 0.786, 22.618], [9.573, 7.783, 22.816], [6.852, 7.776, 20.58], [6.002, 7.175, 14.991], [2.964, 6.043, 20.922], [6.667, 0.708, 20.522], [3.062, 7.747, 19.038], [4.323, 7.786, 22.816], [9.905, 9.531, 24.63], [1.46, 0.886, 20.495], [0.217, 7.883, 19.023], [4.093, 5.904, 19.017], [5.656, 6.214, 20.303], [8.153, 7.804, 19.09], [9.332, 9.48, 17.236], [9.408, 6.054, 17.18], [10.349, 9.502, 13.005], [1.204, 4.879, 12.742], [2.698, 1.009, 18.844], [3.581, 10.043, 16.947], [8.527, 8.621, 12.863], [7.768, 0.218, 16.834], [2.72, 1.388, 16.787], [10.302, 9.396, 15.518], [3.005, 4.206, 19.12], [5.26, 8.154, 17.767], [7.236, 10.001, 13.295], [4.928, 8.583, 15.954], [4.384, 8.904, 12.032], [0.481, 5.144, 16.815], [10.002, 2.269, 15.53], [2.3, 3.345, 15.762], [5.707, 2.555, 20.81], [9.138, 0.429, 15.121], [6.206, 10.015, 15.927], [0.455, 2.487, 13.8], [3.932, 4.312, 15.622]]}, "structure_after_r2SCAN": {"cell_angstrom": [10.5, 10.5, 30.0], "elements": "Si Si O O O O Si Si O Si Si Si O O Si O O O O O Si Si Si O Si Si O O Si Si O Si O O O O O Si Si O O O O O O O O O O O Si O Si O O O Si O O O Si O O O O O O O O Si Si O O O O O O O O Hf Hf O Hf Hf O O Hf O O Hf Hf O O O Hf O O O O O O O Hf O O Hf Hf Hf Hf O O Hf Hf O O O Hf Hf O O O O O O Hf O O Hf Hf O O O O Hf O O Hf O O O Hf O Hf O O O O O O O O Sn Sn Sn Te O O O Te O Te Sn O O O O O Te", "tags": "010100010111011111010101011000001110111100011011101101011010000110011010122222112222222112211212121211111112222112212221112122121212211111221111111111111111111111111111", "positions_angstrom": [[0.085, 1.847, 6.44], [1.055, 8.149, 9.472], [5.733, 1.923, 9.103], [1.343, 2.702, 11.269], [9.48, 2.924, 5.809], [9.494, 8.159, 6.38], [8.336, 3.964, 6.436], [1.287, 9.09, 12.461], [6.788, 7.422, 6.15], [2.967, 2.511, 11.242], [6.924, 2.044, 10.152], [3.826, 10.486, 12.425], [6.843, 3.628, 5.861], [3.105, 3.188, 12.754], [4.536, 7.555, 11.449], [8.583, 2.306, 17.044], [1.411, 7.655, 13.243], [8.758, 3.941, 15.024], [8.656, 5.58, 6.332], [8.477, 8.536, 10.865], [0.212, 9.227, 6.731], [1.427, 3.456, 12.747], [4.4, 2.756, 8.708], [7.002, 2.319, 13.804], [8.275, 7.118, 6.812], [8.768, 7.258, 9.917], [1.437, 8.945, 10.856], [4.267, 8.167, 5.369], [3.259, 9.254, 6.119], [3.869, 7.798, 8.487], [1.657, 8.867, 6.008], [5.261, 3.991, 6.122], [4.882, 0.705, 13.437], [8.211, 5.925, 10.619], [0.997, 1.21, 16.17], [4.216, 2.88, 5.497], [8.074, 6.916, 13.249], [6.47, 0.975, 13.033], [6.576, 6.558, 13.66], [3.655, 3.309, 10.024], [1.594, 2.156, 5.891], [10.28, 0.24, 6.244], [2.362, 7.375, 8.915], [4.758, 7.733, 9.854], [3.137, 5.965, 14.377], [8.092, 7.309, 8.432], [8.354, 1.567, 9.536], [3.516, 0.991, 11.192], [7.035, 3.611, 10.552], [3.715, 9.208, 7.69], [8.41, 4.384, 10.939], [2.394, 10.112, 13.108], [5.203, 6.975, 6.048], [6.54, 4.943, 13.942], [8.313, 3.641, 8.017], [5.69, 6.876, 12.331], [7.72, 3.814, 13.812], [0.012, 2.103, 8.042], [10.389, 7.078, 9.765], [4.516, 6.73, 7.488], [3.172, 1.799, 6.168], [5.078, 5.465, 5.422], [3.427, 1.845, 7.779], [8.62, 4.06, 12.495], [9.674, 3.757, 10.121], [3.462, 0.288, 5.612], [4.916, 3.97, 7.735], [3.22, 6.645, 11.747], [6.519, 1.193, 11.443], [9.313, 2.744, 8.91], [2.29, 6.286, 13.03], [0.502, 9.185, 8.35], [7.934, 0.741, 18.846], [4.366, 4.656, 22.776], [1.89, 2.901, 24.534], [4.698, 6.406, 24.588], [9.948, 2.898, 24.588], [1.89, 6.403, 24.534], [5.657, 9.655, 20.323], [9.512, 6.56, 19.26], [3.256, 9.902, 23.061], [7.138, 9.904, 24.532], [5.844, 8.152, 24.162], [0.592, 4.648, 24.163], [4.366, 1.154, 22.777], [1.838, 8.153, 22.575], [0.591, 8.149, 24.162], [10.526, 1.085, 19.025], [4.343, 2.906, 17.125], [0.594, 1.149, 24.164], [8.506, 9.902, 23.061], [0.408, 6.425, 20.817], [8.236, 2.676, 20.724], [9.618, 1.15, 22.776], [4.365, 2.975, 19.272], [7.089, 8.149, 22.575], [3.802, 5.949, 16.931], [1.89, 9.901, 24.534], [0.499, 9.917, 20.839], [7.14, 6.404, 24.535], [5.316, 1.163, 18.992], [2.987, 10.058, 20.741], [6.93, 4.666, 20.373], [0.095, 3.68, 17.192], [8.536, 4.674, 19.108], [1.665, 8.158, 20.461], [1.648, 4.771, 20.483], [3.255, 6.405, 23.061], [5.841, 1.152, 24.163], [4.698, 9.902, 24.588], [7.136, 2.901, 24.533], [4.103, 9.974, 18.949], [9.571, 9.82, 19.385], [9.949, 6.4, 24.586], [1.838, 4.652, 22.578], [9.03, 8.564, 14.885], [8.505, 2.899, 23.062], [8.506, 6.4, 23.06], [4.696, 2.905, 24.589], [8.203, 9.927, 20.985], [2.963, 2.845, 20.946], [5.596, 4.594, 18.856], [9.616, 4.648, 22.777], [0.454, 3.171, 20.229], [3.256, 2.904, 23.061], [7.088, 1.151, 22.576], [0.917, 5.665, 18.607], [5.841, 4.653, 24.164], [9.337, 2.756, 18.972], [7.086, 4.653, 22.578], [8.188, 6.391, 20.958], [1.838, 1.154, 22.576], [9.617, 8.151, 22.774], [6.917, 8.134, 20.54], [6.056, 7.354, 15.012], [3.023, 6.413, 20.882], [6.722, 1.062, 20.473], [3.112, 8.109, 19.0], [4.367, 8.154, 22.774], [9.948, 9.899, 24.588], [1.527, 1.246, 20.446], [0.282, 8.238, 18.981], [4.163, 6.28, 18.958], [5.722, 6.574, 20.258], [8.222, 8.156, 19.054], [9.425, 9.784, 17.195], [9.473, 6.383, 17.138], [10.363, 9.707, 12.912], [1.253, 5.075, 12.731], [2.75, 1.364, 18.79], [3.665, 10.37, 16.888], [8.576, 8.761, 12.85], [7.86, 0.511, 16.797], [2.8, 1.708, 16.725], [10.362, 9.682, 15.476], [3.082, 4.58, 19.09], [5.302, 8.415, 17.71], [7.256, 10.115, 13.314], [5.03, 8.843, 15.897], [4.434, 9.078, 11.981], [0.538, 5.485, 16.769], [10.071, 2.546, 15.518], [2.386, 3.623, 15.713], [5.772, 2.929, 20.762], [9.198, 0.7, 15.079], [6.309, 10.261, 15.931], [0.534, 2.707, 13.808], [4.002, 4.618, 15.611]]}, "run_times": ["melt and quench of 2 cells with the learned potential PET-MAD, 64 runs (168 atoms): 2,907 to 5,144 s each on 4 vCPUs (AMD EPYC).", "r²SCAN relaxation, 128 runs (168 atoms): 144 to 926 s each on 16 vCPUs (AMD EPYC, Intel Xeon).", "HSE06 single point, 4 runs (168 atoms): 432 to 620 s each on 16 vCPUs (AMD EPYC)."]}